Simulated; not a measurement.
{"formula": "RbGaSnF6", "space_group": "P3", "property": "effective masses", "method": {"name": "r²SCAN without spin–orbit coupling or phonons, as the bare bands' conductivity masses, averaged over each edge's carriers at 300 K", "program": "The DFT code and BoltzTraP2 26.3.1", "known_error": "In our tests against HSE06 with spin–orbit coupling, r²SCAN's mean masses were 8% off for the electrons of 12 semiconductors and 13% off for the holes of nine, which were mostly too light."}, "notes": ["A carrier's mass is the harmonic mean over directions.", "The distance to the next band is the least at one k-point, among the states within 0.1 eV of the edge.", "Spin–orbit coupling on its heavy atoms can change the masses markedly.", "Coordinates of k are in the reciprocal axes of the conventional cell.", "The remaining notes are on the crystal's structure and ground state.", "The gap of a halide in r²SCAN is typically 25 to 35% too narrow, by our tests."], "caution": "Some of these results are doubtful; see the notes after them.", "values": {"electron_mass_mₑ": 0.9, "electron_masses_by_direction_mₑ": {"in the ab plane": 0.78, "along c": 1.3}, "electron_density_of_states_mass_mₑ": 2.1, "effective_density_of_conduction_states_at_300_K_per_cm3": 7.7e+19, "conduction_bottom_at": "A", "distance_to_the_next_conduction_band_eV": 1.11, "hole_mass_mₑ": 2.6, "hole_masses_by_direction_mₑ": {"in the ab plane": 1.8, "along c": 13}, "hole_density_of_states_mass_mₑ": 5.4, "effective_density_of_valence_states_at_300_K_per_cm3": 3.1e+20, "valence_top_at": "near k = (0.35, 0.31, 0.47)", "distance_to_the_next_valence_band_eV": 1.86}, "structure": {"cell": {"a": 5.667, "c": 5.285}, "sites": [["Rb", "1a", 0, 0, 0], ["Ga", "1b", "1/3", "2/3", 0.4012], ["Sn", "1c", "2/3", "1/3", 0.483], ["F", "3d", 0.0031, 0.4784, 0.1981], ["F", "3d", 0.1351, 0.7878, 0.5843]], "relaxed_in": "r²SCAN", "starting_structure": "a calculated one from the Alexandria database"}, "ground_state": {"method": "r²SCAN", "program": "dft", "energy_above_hull_meV_per_atom": 33, "magnetic_order": "none"}, "notes_on_the_results": {"notes": ["HSE06 puts the conduction bottom at M, so the electrons' masses may differ from these."]}, "run_times": {"this_property": ["r²SCAN single point with band energies, 2 runs (9 atoms, 80 k-points): 9 s (bands at 1 k-point) and 24 s (bands at 90 k-points) on 4 vCPUs (Intel Xeon).", "r²SCAN single point with band energies, 4 runs (9 atoms, 80 k-points): from 9 s to 18 s (both of those: bands at 320 k-points) on 16 vCPUs, summing to 51 s.", "BoltzTraP2, band interpolation and Boltzmann transport (9 atoms, 2 bands, 608 irreducible k-points): 8 s on 4 vCPUs (AMD EPYC).", "Together these used 16 vCPU-minutes."]}}